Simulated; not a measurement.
{"formula": "Cs3Pb2Cl4F3", "space_group": "Imm2", "property": "relaxed structure and formation energy", "method": {"name": "r²SCAN+rVV10", "program": "dft"}, "notes": ["A learned potential took the relaxation's first steps, and DFT finished it. No distortion of lower symmetry was looked for, except any that an order of spins or orbitals brings, so the crystal may be unstable against one.", "The values with spin–orbit coupling rest on a further run, with no atom moved. All the others leave it out. In our tests on four compounds of Pb, formation energies lay 0.12 eV per atom below measured enthalpies on average without the coupling, and 0.03 below with it.", "The hull is built from a list of measured and predicted phases of these elements, in the same method. Most of those were relaxed by a learned potential and then loosely by DFT, which in a few left the potential's cell as it was.", "Without spin–orbit coupling, which lowers free atoms of Tl, Pb, Bi and Po, the cohesive energy is too high.", "A label such as Cs1 counts that element's sites, in the structure's order.", "The formation energy is relative to bcc Cs, fcc Pb, Cl₂ molecules and F₂ molecules.", "Our list of phases has no other structure of this formula, so none was compared.", "Without spin–orbit coupling, the gap in r²SCAN+rVV10 of a halide of Tl or Pb is typically about 10% too narrow.", "With spin–orbit coupling a gap in r²SCAN+rVV10 is usually too narrow, so it needn't be nearer the real one than the gap without."], "structure": {"cell": {"a": 4.717, "b": 27.496, "c": 5.755}, "sites": [["Cs", "2a", 0, 0, 0], ["Cs", "4d", 0, 0.1832, 0.0531], ["Pb", "4d", 0, 0.413, 0.0963], ["Cl", "4d", 0, 0.3069, 0.0757], ["Cl", "4d", 0, 0.4091, 0.5889], ["F", "2b", 0, 0.5, 0.152], ["F", "4d", 0, 0.0856, 0.6671]], "relaxed_in": "r²SCAN+rVV10", "before_relaxation": {"source": "a calculated one from the Alexandria database", "space_group": "Imm2", "cell": {"a": 4.844, "b": 27.939, "c": 5.864}, "sites": [["Cs", "2a", 0, 0, 0], ["Cs", "4d", 0, 0.1836, 0.0625], ["Pb", "4d", 0, 0.4128, 0.1057], ["Cl", "4d", 0, 0.3072, 0.0965], ["Cl", "4d", 0, 0.409, 0.6042], ["F", "2b", 0, 0.5, 0.1557], ["F", "4d", 0, 0.0848, 0.6597]]}}, "values": {"formation_energy_eV_per_atom": -2.274, "energy_above_hull_meV_per_atom": 71, "cohesive_energy_eV_per_atom": 3.64, "band_gap_eV": 3.58, "gap_is_direct": true, "least_direct_gap_eV": 3.58, "density_g_per_cm3": 4.5, "volume_Å3_per_atom": 31.1, "magnetic_order": "none", "formation_energy_with_spin_orbit_eV_per_atom": -2.218, "band_gap_with_spin_orbit_eV": 2.56, "least_direct_gap_with_spin_orbit_eV": 2.6, "dimensions_of_bonding": 3, "is_polar": true, "nearest_neighbours_Å": {"Pb–F": 2.39, "Pb–Cl": 2.84, "Cs–F": 3.03, "Cs–Cl": 3.41}, "neighbours": {"Cs1": "4 F (2 at 3.03 and 2 at 3.09 Å) and 4 Cl at 3.47 Å", "Cs2": "7 Cl at 3.41 to 3.83 Å and 1 F at 3.48 Å", "Pb": "3 F (2 at 2.39 and 1 at 2.41 Å) and 3 Cl (1 at 2.84 and 2 at 2.92 Å) [PbF₃Cl₃ octahedron, angles 80 to 100°]", "Cl1": "1 Pb at 2.92 Å and 5 Cs (1 at 3.41, 2 at 3.63 and 2 at 3.83 Å)", "Cl2": "2 Pb at 2.84 and 2.92 Å (176° apart) and 4 Cs at 3.47 Å", "F1": "2 Pb at 2.41 Å (165° apart) and 2 Cs at 3.09 Å", "F2": "2 Pb at 2.39 Å (160° apart) and 2 Cs at 3.03 and 3.48 Å"}, "lowest_mixture_of_other_formulas": [{"formula": "CsCl", "space_group": "Pm-3m", "share_of_atoms": 0.5, "formation_energy_eV_per_atom": -2.341, "structure_is_from": "the Materials Project"}, {"formula": "Pb7Cl2F12", "space_group": "P-6", "share_of_atoms": 0.35, "formation_energy_eV_per_atom": -2.459, "structure_is_from": "the Materials Project"}, {"formula": "PbClF", "space_group": "P4/nmm", "share_of_atoms": 0.15, "formation_energy_eV_per_atom": -2.091, "structure_is_from": "the Materials Project"}], "energy_above_that_mixture_meV_per_atom": 71}, "notes_on_the_results": {"notes": ["Through its 3 Cl and 3 F, Pb shares corners with 5 Pb (Pb–F/Cl–Pb 160 to 176°). That count leaves out Cs.", "No moments survive from a start with parallel spins.", "The band gap is direct, at the zone-boundary point k = (0.5, 0, 0.5). Here k is in the reciprocal axes of the conventional cell."], "on_the_method": {"known_error": "On compounds with a large volume per atom in our tests, it missed measured formation enthalpies by 0.06 eV per atom and volumes by 1.7% on average. Its competing phases and elements may have used any of our builds. Put on one zero, their energies agreed within 0.13 meV per atom in nine of ten, but about one magnetic run in fifty ended in another state."}}, "run_times": {"relaxation_and_ground_state": ["The learned potential PET-MAD, first guess at the structure, which DFT may not use (12 atoms): 13 s on 4 vCPUs (AMD EPYC).", "r²SCAN+rVV10 single point, 3 runs (12 atoms): from 12 s (25 k-points) to 28 s (100 k-points) on 4 vCPUs (Intel Xeon), summing to 65 s.", "r²SCAN+rVV10 relaxation (12 atoms, 25 k-points, 5 steps): 30 s on 4 vCPUs (Intel Xeon).", "r²SCAN+rVV10 single point with band energies (12 atoms, 25 k-points, bands at 50 k-points): 18 s on 16 vCPUs (Intel Xeon).", "r²SCAN+rVV10 single point with band energies (12 atoms, 25 k-points, bands at 22 k-points): 24 s on 4 vCPUs (Intel Xeon).", "r²SCAN+rVV10+SOC single point with band energies, 2 runs (12 atoms, 25 k-points): 30 s (with a search for the band edges over many further k-points) and 34 s (bands at 11 k-points) on 16 vCPUs (Intel Xeon).", "Together these used 31 vCPU-minutes."]}}